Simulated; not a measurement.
{"formula": "Sr2Ag3In2", "space_group": "Cmcm", "property": "Bader charges", "method": {"name": "r²SCAN, with Bader's analysis of the density", "program": "our DFT code", "known_error": "In our tests on over 100 crystals, our DFT code's and VASP's mean charges of an element differed by 0.01 e in the median, and by about 0.3 e at most, in perchlorates, where our DFT code's match a calculation with all the electrons."}, "notes": ["Sites are numbered by element in the order of the structure's list, and are given only where an element's atoms differ by 0.05 e or more.", "A Bader charge is not an oxidation state: in a salt it's usually smaller, and in an alloy it also counts how the atoms share the space.", "Our own script averages the atoms' charges, and gives any maximum of the density on a bond between two like atoms of a non-metal or metalloid to those atoms.", "Electrons between the atoms, as in an electride, count as an atom's unless the density has a maximum there."], "structure": {"cell": {"a": 4.602, "b": 20.347, "c": 7.961}, "sites": [["Sr", "4c", 0, 0.0592, 0.25], ["Sr", "4c", 0, 0.8498, 0.25], ["Ag", "4c", 0, 0.2268, 0.25], ["Ag", "8f", 0, 0.4403, 0.0734], ["In", "8f", 0, 0.3078, 0.5558]], "relaxed_in": "r²SCAN", "starting_structure": "a calculated one from the Alexandria database"}, "values": {"mean_charges_e": {"Sr": 1.38, "Ag": -0.81, "In": -0.16}, "charges_of_unlike_sites_e": {"Sr1": 1.41, "Sr2": 1.35, "Ag1": -0.75, "Ag2": -0.84}, "mean_basin_volumes_Å3": {"Sr": 21.1, "Ag": 29.8, "In": 27.4}}, "ground_state": {"method": "r²SCAN", "program": "our DFT code", "energy_above_hull_meV_per_atom": 39, "magnetic_order": "none"}, "run_times": {"this_property": ["Our DFT code, r²SCAN single point with Bader charges (14 atoms, 240 k-points): 18 s on 16 vCPUs (AMD EPYC)."]}}